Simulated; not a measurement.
{"formula": "TaMoC", "space_group": "P4/nmm", "property": "phonon-limited electrical resistivity", "method": {"name": "Harmonic phonons and their coupling to the electrons by linear response in r²SCAN, without spin–orbit coupling, and then the Boltzmann equation, whose result our own script scales to the converged plasma energy", "program": "dft", "known_error": "In our tests it gave 0.35 to 1.6 times the measured resistivities of 37 compounds, and typically 0.85 times."}, "notes": ["The mesh of phonons stands for a supercell 12 Å wide. The electrons' smearing of 0.4 eV, with which the phonons were calculated, can hide a weak charge-density wave. For the sums over the Fermi surface, the phonons and their coupling were interpolated onto a much denser mesh.", "The resistivity that is given without an axis is the inverse of the conductivity's mean over directions, the mean free path is a mean too, and the plasma energy a root mean square.", "In our tests on 20 superconductors, λ in r²SCAN was typically 1.5 times the value inferred from experiment."], "caution": "Some of these results are doubtful; see the notes after them.", "values": {"resistivity_300K_microohm_cm": 33, "resistivity_by_axis_300K_microohm_cm": {"a": 31, "c": 40}, "resistivity_rise_300K_percent_per_K": 0.39, "resistivity_77K_microohm_cm": 5.0, "resistivity_of_8nm_wire_along_best_of_three_axes_300K_microohm_cm": 43, "current_weighted_mean_free_path_300K_nm": 3.1, "drude_lifetime_300K_fs": 4.0, "electronic_thermal_conductivity_by_wiedemann_franz_300K_W_per_m_K": 22, "plasma_energy_eV": 6.0, "plasma_energy_by_axis_eV": {"a": 6.2, "c": 5.7}, "root_mean_square_fermi_speed_1e6_m_per_s": 0.54, "states_of_both_spins_at_fermi_level_per_eV_per_atom": 0.61, "electron_phonon_coupling_lambda": 1.17, "transport_electron_phonon_coupling": 1.26, "phonon_energy_below_which_half_of_the_transport_coupling_lies_meV": 16, "phonon_energy_below_which_half_of_the_resistivity_at_77K_lies_meV": 12}, "structure": {"origin_choice": 2, "cell": {"a": 3.168, "c": 7.684}, "sites": [["Ta", "2c", 0.25, 0.25, 0.1437], ["Mo", "2c", 0.25, 0.25, 0.587], ["C", "2c", 0.25, 0.25, 0.8627]], "relaxed_in": "r²SCAN", "starting_structure": "a guess, made by putting other elements into another crystal's structure, and relaxing or resizing it with learned potentials"}, "ground_state": {"method": "r²SCAN", "program": "dft", "energy_above_hull_meV_per_atom": 3, "magnetic_order": "none"}, "notes_on_the_results": {"notes": ["The density of states is averaged over much less than 0.1 eV, and a mean over that range differs from it.", "In μΩ cm, the resistivity is 1207 times the transport coupling, λ_tr, over the square of the plasma energy in eV, times 0.90 for how fully 300 K excites the phonons, and times 0.89 for the rest: the current favours the states that scatter least, and the bands change within kT of the Fermi level. The rise with temperature and the value at 77 K are by Ziman's formula, which at 77 K lay 10 to 80% above the full Boltzmann equation in our tests.", "The wire is a square one along a, the best of three directions at right angles, whose walls scatter every electron diffusely. Wires in other directions may differ: in our two tests on cubic metals, they gave up to 7% more in NiAl, and about twice as much in ReO₃.", "The mean free path isn't scaled to the converged plasma energy, and its convergence with the mesh for the Fermi surface wasn't checked. With an eighth of the points on the mesh for the Fermi surface, the resistivity comes out within 1%, and the wire's differs by 1%. The full mesh's density of states is within 3% of the converged one. The phonons' own mesh wasn't refined. At q = (0, 0, 0.5), q = (0.5, 0, 0.5) and q = (0.5, 0.5, 0.5) in the reciprocal axes of the cell that is given, where a distortion would double the primitive cell, the phonons are merely interpolated, so an instability there could be missed.", "The Fermi level lies on a narrow peak, where the density of states is 29% above its mean over about 0.2 eV either way. The smeared phonons don't feel that peak, and scattering would wash it out, so λ may be too high. Spin–orbit coupling is left out, which may matter with Ta."]}, "run_times": {"this_property": ["r²SCAN single point, 2 runs (6 atoms): 5 s (100 k-points) and 13 s (1,152 k-points) on 4 vCPUs (Intel Xeon).", "r²SCAN relaxation (6 atoms, 486 k-points, 4 steps): 10 s on 4 vCPUs (Intel Xeon).", "r²SCAN DFPT electron–phonon coupling with its ground state, Boltzmann resistivity and Eliashberg equations (6 atoms, 432 k-points, 16-point q-mesh, 8,192-point fine k- and q-mesh): 26 min on 16 vCPUs (AMD EPYC).", "Together these used 7.1 vCPU-hours."]}}